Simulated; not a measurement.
{"formula": "Ba3TiTa4O15", "space_group": "Pc", "property": "electric field gradients and quadrupole couplings", "method": {"name": "r²SCAN", "program": "dft", "known_error": "In our tests on 74 crystals, 83 quadrupole couplings of various elements lay typically 10% from the measured ones, and within 25% four times in five, though small ones can be far off."}, "notes": ["The gradients are for atoms at rest. Vzz is the tensor's principal value of largest size. A coupling is the size of eQVzz/h, for the isotope's tabulated quadrupole moment Q (Stone, IAEA, INDC(NDS)-0833, 2021). A site's number counts its element's sites in the structure's order.", "Spin–orbit coupling is left out, which can move the gradients at and beside Ta. In our tests it moved some heavy elements' by next to nothing, and Bi's in Bi₂Se₃ by over half.", "The remaining notes are on the crystal's structure and ground state.", "The gap in r²SCAN is typically 20 to 30% too narrow, by our tests."], "caution": "Some of these results are doubtful; see the notes after them.", "values": {"sites": {"Ba1": {"Vzz_1e21_V_per_m2": 9.82, "asymmetry": 0.53, "isotope": "137Ba", "quadrupole_coupling_size_MHz": 56.0, "highest_NQR_line_MHz": 29.3}, "Ba2": {"Vzz_1e21_V_per_m2": 7.11, "asymmetry": 0.82, "isotope": "137Ba", "quadrupole_coupling_size_MHz": 40.6, "highest_NQR_line_MHz": 22.4}, "Ba3": {"Vzz_1e21_V_per_m2": -2.86, "asymmetry": 0.6, "isotope": "137Ba", "quadrupole_coupling_size_MHz": 16.3, "highest_NQR_line_MHz": 8.64}, "Ti": {"Vzz_1e21_V_per_m2": 3.99, "asymmetry": 0.24, "Vzz_axis": "towards a neighbouring O", "isotope": "49Ti", "quadrupole_coupling_size_MHz": 23.8, "highest_NQR_line_MHz": 5.07}, "Ta1": {"Vzz_1e21_V_per_m2": -6.35, "asymmetry": 1.0, "isotope": "181Ta", "quadrupole_coupling_size_MHz": 487, "highest_NQR_line_MHz": 93.2}, "Ta2": {"Vzz_1e21_V_per_m2": -10.5, "asymmetry": 0.62, "isotope": "181Ta", "quadrupole_coupling_size_MHz": 808, "highest_NQR_line_MHz": 166}, "Ta3": {"Vzz_1e21_V_per_m2": -6.66, "asymmetry": 0.56, "isotope": "181Ta", "quadrupole_coupling_size_MHz": 510, "highest_NQR_line_MHz": 106}, "Ta4": {"Vzz_1e21_V_per_m2": -7.79, "asymmetry": 0.46, "isotope": "181Ta", "quadrupole_coupling_size_MHz": 597, "highest_NQR_line_MHz": 125}, "O1": {"Vzz_1e21_V_per_m2": 2.04, "asymmetry": 0.61, "isotope": "17O", "quadrupole_coupling_size_MHz": 1.26, "highest_NQR_line_MHz": 0.357}, "O2": {"Vzz_1e21_V_per_m2": 2.24, "asymmetry": 0.54, "isotope": "17O", "quadrupole_coupling_size_MHz": 1.39, "highest_NQR_line_MHz": 0.395}, "O3": {"Vzz_1e21_V_per_m2": 2.17, "asymmetry": 0.68, "isotope": "17O", "quadrupole_coupling_size_MHz": 1.34, "highest_NQR_line_MHz": 0.374}, "O4": {"Vzz_1e21_V_per_m2": -1.84, "asymmetry": 0.47, "isotope": "17O", "quadrupole_coupling_size_MHz": 1.14, "highest_NQR_line_MHz": 0.328}, "O5": {"Vzz_1e21_V_per_m2": -1.41, "asymmetry": 0.24, "isotope": "17O", "quadrupole_coupling_size_MHz": 0.871, "highest_NQR_line_MHz": 0.258}, "O6": {"Vzz_1e21_V_per_m2": -2.02, "asymmetry": 0.89, "isotope": "17O", "quadrupole_coupling_size_MHz": 1.25, "highest_NQR_line_MHz": 0.337}, "O7": {"Vzz_1e21_V_per_m2": 2.14, "asymmetry": 0.96, "isotope": "17O", "quadrupole_coupling_size_MHz": 1.33, "highest_NQR_line_MHz": 0.354}, "O8": {"Vzz_1e21_V_per_m2": 2.52, "asymmetry": 0.06, "isotope": "17O", "quadrupole_coupling_size_MHz": 1.56, "highest_NQR_line_MHz": 0.467}, "O9": {"Vzz_1e21_V_per_m2": 2.54, "asymmetry": 0.08, "isotope": "17O", "quadrupole_coupling_size_MHz": 1.57, "highest_NQR_line_MHz": 0.472}, "O10": {"Vzz_1e21_V_per_m2": 2.2, "asymmetry": 0.63, "isotope": "17O", "quadrupole_coupling_size_MHz": 1.36, "highest_NQR_line_MHz": 0.383}, "O11": {"Vzz_1e21_V_per_m2": 2.65, "asymmetry": 0.39, "isotope": "17O", "quadrupole_coupling_size_MHz": 1.64, "highest_NQR_line_MHz": 0.478}, "O12": {"Vzz_1e21_V_per_m2": 1.54, "asymmetry": 0.21, "isotope": "17O", "quadrupole_coupling_size_MHz": 0.952, "highest_NQR_line_MHz": 0.283}, "O13": {"Vzz_1e21_V_per_m2": 1.37, "asymmetry": 0.55, "isotope": "17O", "quadrupole_coupling_size_MHz": 0.847, "highest_NQR_line_MHz": 0.241}, "O14": {"Vzz_1e21_V_per_m2": -0.98, "asymmetry": 0.95, "isotope": "17O", "quadrupole_coupling_size_MHz": 0.608, "highest_NQR_line_MHz": 0.162}, "O15": {"Vzz_1e21_V_per_m2": 1.58, "asymmetry": 0.84, "isotope": "17O", "quadrupole_coupling_size_MHz": 0.979, "highest_NQR_line_MHz": 0.266}}}, "structure": {"cell": {"a": 3.979, "b": 12.619, "c": 12.558, "beta": 90.14}, "sites": [["Ba", "2a", 0, 0.0662, 0], ["Ba", "2a", 0.0001, 0.401, 0.3533], ["Ba", "2a", 0.0053, 0.2477, 0.6584], ["Ti", "2a", 0.4724, 0.1708, 0.4498], ["Ta", "2a", 0.4995, 0.325, 0.879], ["Ta", "2a", 0.5042, 0.4626, 0.5912], ["Ta", "2a", 0.5065, 0.0365, 0.7408], ["Ta", "2a", 0.4875, 0.2498, 0.1666], ["O", "2a", 0.0125, 0.0423, 0.7396], ["O", "2a", 0.0129, 0.3269, 0.8687], ["O", "2a", 0.0125, 0.4592, 0.5839], ["O", "2a", 0.011, 0.2488, 0.1624], ["O", "2a", 0.0267, 0.1737, 0.4552], ["O", "2a", 0.5125, 0.4649, 0.947], ["O", "2a", 0.5116, 0.031, 0.3809], ["O", "2a", 0.5133, 0.182, 0.8021], ["O", "2a", 0.5132, 0.3888, 0.7298], ["O", "2a", 0.5135, 0.3233, 0.5186], ["O", "2a", 0.5157, 0.1073, 0.5936], ["O", "2a", 0.5136, 0.0934, 0.1568], ["O", "2a", 0.5159, 0.2419, 0.0067], ["O", "2a", 0.5165, 0.405, 0.1728], ["O", "2a", 0.5169, 0.2513, 0.3195]], "relaxed_in": "r²SCAN", "starting_structure": "a calculated one from the Materials Project"}, "ground_state": {"method": "r²SCAN", "program": "dft", "energy_above_hull_meV_per_atom": 7, "magnetic_order": "none"}, "notes_on_the_results": {"notes": ["Where the asymmetry is near 1, Vzz's sign and axis say little."]}, "run_times": {"this_property": ["r²SCAN single point with electric field gradients (46 atoms, 84 k-points): 46 s on 16 vCPUs (AMD EPYC)."]}}